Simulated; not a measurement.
{"formula": "Na3LiBe2F8", "space_group": "P2_1/c", "property": "orbital make-up of the electronic states", "method": {"name": "r²SCAN, with Löwdin's projections of the states", "program": "our DFT code", "known_error": "In our tests on 61 crystals, our DFT code and VASP agreed within 0.05 eV on a centre and 1 point on a share nine times in ten, but another choice of orbitals often changes a share by 10 to 60% of itself, and typically moves a centre by 0.1 eV, or by 0.3 for an early metal's d and 0.7 for a metal's p."}, "notes": ["Our DFT code projects the states on free atoms' orbitals, made orthogonal by Löwdin's method, and our own script averages over energy, so counts and shares are approximate.", "A shell's centre is the mean energy of the middle 80% of its filled states, over all its element's atoms, and its marks are the means around their 10% and 90% points. Its count includes its share of the bonds, so a formally empty shell has one too.", "What a shell has below the lowest energy that is counted, as in the 2s bands of N, O and F, is left out, so its count can be short.", "Energies are from the valence-band top, and states are counted down to −12 eV. A shell may have gaps between its marks, so its centre is a mean and needn't be a level. Weight in a distant band can pull a mark far out, and the centre too.", "The shares of the highest filled and the lowest empty state are means over any states that are degenerate with them. Those within 0.3 eV can differ, since a flatter band nearby can outweigh that state.", "The remaining notes are on the crystal's structure and ground state.", "The gap of a halide in r²SCAN is typically 25 to 35% too narrow, by our tests."], "caution": "Some of these results are doubtful; see the notes after them.", "structure": {"cell": {"a": 6.485, "b": 9.477, "c": 9.914, "beta": 93.74}, "sites": [["Na", "4e", 0.15, 0.1143, 0.4209], ["Na", "4e", 0.139, 0.7233, 0.3607], ["Na", "4e", 0.3323, 0.0646, 0.1102], ["Li", "4e", 0.449, 0.1283, 0.6964], ["Be", "4e", 0.1237, 0.0801, 0.8425], ["Be", "4e", 0.3963, 0.6651, 0.0878], ["F", "4e", 0.0409, 0.0197, 0.2214], ["F", "4e", 0.0581, 0.1597, 0.9675], ["F", "4e", 0.1835, 0.1911, 0.7339], ["F", "4e", 0.1937, 0.5979, 0.0268], ["F", "4e", 0.3192, -0.0077, 0.8866], ["F", "4e", 0.352, 0.7144, 0.688], ["F", "4e", 0.4627, 0.0537, 0.3376], ["F", "4e", 0.4819, 0.2227, 0.532]], "relaxed_in": "r²SCAN", "starting_structure": "a calculated one from the Materials Project"}, "values": {"filled_shells": {"F 2p": {"electrons_per_atom": 5.7, "centre_eV": -1.35, "lower_mark_eV": -2.9, "upper_mark_eV": -0.2}}, "shares_within_0.3_eV_of_the_valence_band_top_percent": {"F 2p": 99, "the rest": 1}, "shares_within_0.3_eV_of_the_conduction_band_bottom_percent": {"F 2p": 1, "the rest": 99}, "shares_of_the_highest_filled_state_percent": {"F 2p": 100}, "shares_of_the_lowest_empty_state_percent": {"the rest": 100}}, "ground_state": {"method": "r²SCAN", "program": "our DFT code", "energy_above_hull_meV_per_atom": 0, "magnetic_order": "none"}, "notes_on_the_results": {"notes": ["The rest of the states lies in shells that aren't named, such as most elements' outer s, or in no orbital, as between the atoms. At the conduction-band bottom it is so large that the named shells are a poor description. Most metals' empty p shells aren't projected on, so their neighbours' counts and shares take in part of that weight."]}, "run_times": {"this_property": ["Our DFT code, r²SCAN single point with density of states (56 atoms, 36 k-points, 324-point k-mesh for the density of states): 1.7 min on 16 vCPUs (AMD EPYC)."]}}